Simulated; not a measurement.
{"formula": "AgHfO(AsO4)", "space_group": "C2/c", "property": "orbital make-up of the electronic states", "method": {"name": "r²SCAN, with Löwdin's projections of the states", "program": "our DFT code", "known_error": "In our tests on 61 crystals, our DFT code and VASP agreed within 0.05 eV on a centre and 1 point on a share nine times in ten, but another choice of orbitals often changes a share by 10 to 60% of itself, and typically moves a centre by 0.1 eV, or by 0.3 for an early metal's d and 0.7 for a metal's p."}, "notes": ["Our DFT code projects the states on free atoms' orbitals, made orthogonal by Löwdin's method, and our own script averages over energy, so counts and shares are approximate.", "A shell's centre is the mean energy of the middle 80% of its filled states, over all its element's atoms, and its marks are the means around their 10% and 90% points. Its count includes its share of the bonds, so a formally empty shell has one too.", "What a shell has below the lowest energy that is counted, as in the 2s bands of N, O and F, is left out, so its count can be short.", "Energies are from the valence-band top, and states are counted down to −12 eV, or −17 for As 4s. A shell may have gaps between its marks, so its centre is a mean and needn't be a level. Weight in a distant band can pull a mark far out, and the centre too.", "The shares of the highest filled and the lowest empty state are means over any states that are degenerate with them. Those within 0.3 eV can differ, since a flatter band nearby can outweigh that state.", "These states are calculated without spin–orbit coupling, which would split Hf 5d.", "The remaining notes are on the crystal's structure and ground state.", "r²SCAN puts Cu's and Ag's filled d levels too high, so such a compound's gap is typically 0.8 to 1.5 eV too narrow, and can close."], "caution": "Some of these results are doubtful; see the notes after them.", "structure": {"cell": {"a": 7.156, "b": 8.985, "c": 7.628, "beta": 115.67}, "sites": [["Ag", "4e", 0, 0.3226, 0.25], ["Hf", "4a", 0, 0, 0], ["As", "4e", 0, 0.6762, 0.25], ["O", "4e", 0, 0.0709, 0.25], ["O", "8f", 0.0878, 0.2169, 0.6196], ["O", "8f", 0.1858, 0.4387, 0.9025]], "relaxed_in": "r²SCAN", "starting_structure": "a calculated one from the Alexandria database"}, "values": {"filled_shells": {"Ag 4d": {"electrons_per_atom": 9.9, "centre_eV": -1.27, "lower_mark_eV": -3.1, "upper_mark_eV": -0.3}, "Hf 5d": {"electrons_per_atom": 1.7, "centre_eV": -4.23, "lower_mark_eV": -7.1, "upper_mark_eV": -1.7}, "As 4s": {"electrons_per_atom": 0.5, "centre_eV": -9.77, "lower_mark_eV": -10.2, "upper_mark_eV": -9.1}, "As 4p": {"electrons_per_atom": 1.2, "centre_eV": -6.19, "lower_mark_eV": -6.8, "upper_mark_eV": -3.9}, "O 2p": {"electrons_per_atom": 5.0, "centre_eV": -3.57, "lower_mark_eV": -6.8, "upper_mark_eV": -1.3}}, "shares_within_0.3_eV_of_the_valence_band_top_percent": {"Ag 4d": 59, "O 2p": 35, "Hf 5d": 2, "the rest": 4}, "shares_within_0.3_eV_of_the_conduction_band_bottom_percent": {"O 2p": 12, "As 4s": 12, "Hf 5d": 5, "Ag 4d": 3, "the rest": 68}, "shares_of_the_highest_filled_state_percent": {"Ag 4d": 56, "O 2p": 40, "the rest": 4}, "shares_of_the_lowest_empty_state_percent": {"As 4s": 11, "O 2p": 10, "Hf 5d": 4, "Ag 4d": 3, "the rest": 71}}, "ground_state": {"method": "r²SCAN", "program": "our DFT code", "energy_above_hull_meV_per_atom": 22, "magnetic_order": "none"}, "notes_on_the_results": {"notes": ["The rest of the states lies in shells that aren't named, such as most elements' outer s, or in no orbital, as between the atoms. At the conduction-band bottom it is so large that the named shells are a poor description. Most metals' empty p shells aren't projected on, so their neighbours' counts and shares take in part of that weight."]}, "run_times": {"this_property": ["Our DFT code, r²SCAN single point with density of states (16 atoms, 100 k-points, 968-point k-mesh for the density of states): 30 s on 16 vCPUs (AMD EPYC)."]}}